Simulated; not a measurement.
{"material": "amorphous Zr₀.₉Al₀.₁O₁.₉₅ on monolayer WSe₂", "family": "amorphous insulators on monolayer channels", "design": {"channel": "WSe2", "host": "Zr", "guest": "Al", "share": 0.1, "nitrogen": 0}, "what": "one periodic stack of amorphous Zr₀.₉Al₀.₁O₁.₉₅ and monolayer WSe₂, with two interfaces", "formula": "Al4W12Zr36H8O82Se24", "method": "A stack is periodic, with one perfect trigonal prismatic sheet of 12 formula units between the two faces of a film of the insulator. The film was melted and quenched alone by the learned potential PET-MAD, with every mass set to 25 u, and four hydrogens on each face, which extra anions balance (two H₂O in an oxide). Restraints kept it within 21 Å, the anions apart, and each hydrogen on an anion near its face. That potential, with D3's dispersion, laid the sheet on the film and set the stack's height. Then r²SCAN+rVV10 relaxed its atoms for up to about eight steps at Γ, and r²SCAN at one other k-point lined up the sheet and the film's middle by the potentials at their atoms. The insulator's edges are medians over 6 cells of the glass alone, which PET-MAD quenched and r²SCAN relaxed. They are from PBE0 with 1/ε∞ of exact exchange, in one snapshot of PET-MAD's zero-point and 300 K vibrations. The sheet is cut from the 2H crystal, as r²SCAN+rVV10 relaxes that. Its edges are the free sheet's in HSE06, each moved as spin–orbit coupling moves r²SCAN's. The code is our DFT code, but for the crystal, the spin–orbit shifts and the glass's ε∞, which are VASP's.", "check_against_measurements": {"summary": "This method failed its check, against 20 barriers for holes by photoemission on MoS₂ and WS₂ of one or more layers. A change of insulator was 1.31 eV off (root mean square), where 0.5 was allowed and predicting no change gives 1.28. The values were 1.0 eV off, and the worst, one each of TiO₂ and ZnO, 2.5 eV. Three changes of channel on silica were 0.95 eV off, against 0.57. Six conduction edges by internal photoemission were from 0.4 eV too low to 1.4 eV too high. These figures are from before hydrogen was tethered to the anions in the melt. The channel's gap, which the barrier for electrons subtracts, is unchecked, as are the density, the permittivity and the bonds.", "properties": {}}, "caveats": ["The barriers rest on the dipoles of the film's faces, which the potential and the assumed amount of hydrogen set, and the standard errors leave that out. The potential feels no long-range field, and nothing keeps a film unpolarised. So a stack's barriers are for the film's middle, between faces whose own can differ by 2 eV. An insulator that is grown on a sheet may meet it quite differently, and its screening of the sheet's gap isn't included.", "A stack has a gap if r²SCAN gives it over 0.3 eV at its one k-point. The others are averaged in, and the mean is unsound if they are the majority.", "By our own rule, a cell is partly crystallised if its cations' strongest Bragg peak is over half a perfect crystal's. Glassy ones have 0.15 to 0.4 of it, and some lie between.", "The hybrid's gaps of these glasses can miss those of real films by about 2 eV either way. Silica's is 9.9 eV against a measured 8.9 (Afanas'ev and Stesmans, 2000).", "The quick quench leaves defects in some films, such as molecules of water, or silicon with under four anions."], "this_stack": {"electron_barrier_ev": 0.849, "hole_barrier_ev": 3.034, "r2scan_gap_at_one_k_point_ev": 2.173}, "mean_of_all_stacks": {"electron_barrier_ev": 1.138, "hole_barrier_ev": 2.744, "percent_with_a_gap": 100.0}, "partly_crystallised": false, "strongest_bragg_peak_of_the_cations": 0.282, "closest_pair_across_without_hydrogen": {"atoms": "Se–O", "angstrom": 2.98}, "hydrogens_on_no_anion": 0, "oxygens_with_two_or_more_hydrogens": 1, "quench_ps": 14.4, "structure_from_learned_potential": {"lattice_angstrom": [[11.424, 0.0, 0.0], [-5.712, 9.894, 0.0], [0.0, 0.0, 24.043]], "sites_fractional": [["W", 0.1483, 0.6765, 0.0654], ["Se", 0.8148, 0.3429, 0.9963], ["Se", 0.8141, 0.3432, 0.1353], ["W", 0.3154, 0.0096, 0.0646], ["Se", 0.9819, 0.6764, 0.996], ["Se", 0.9824, 0.6774, 0.1346], ["W", 0.1489, 0.1769, 0.0645], ["Se", 0.8152, 0.8434, 0.9964], ["Se", 0.8167, 0.8438, 0.1349], ["W", 0.3145, 0.5097, 0.0655], ["Se", 0.9799, 0.1767, 0.997], ["Se", 0.9823, 0.1771, 0.1337], ["W", 0.4819, 0.8441, 0.0656], ["Se", 0.147, 0.5086, 0.9969], ["Se", 0.1485, 0.5103, 0.135], ["W", 0.4807, 0.3425, 0.0652], ["Se", 0.1484, 0.0099, 0.9954], ["Se", 0.1495, 0.0107, 0.1337], ["W", 0.6495, 0.6779, 0.0661], ["Se", 0.3152, 0.3444, 0.9957], ["Se", 0.3144, 0.3428, 0.1335], ["W", 0.8139, 0.0092, 0.0657], ["Se", 0.4826, 0.6775, 0.9971], ["Se", 0.4813, 0.6764, 0.1347], ["W", 0.6482, 0.1763, 0.0656], ["Se", 0.3153, 0.8423, 0.9958], ["Se", 0.3147, 0.8436, 0.1344], ["W", 0.8163, 0.51, 0.0658], ["Se", 0.4826, 0.1767, 0.9959], ["Se", 0.4805, 0.1762, 0.1344], ["W", 0.9822, 0.8433, 0.0652], ["Se", 0.6494, 0.5107, 0.9976], ["Se", 0.6478, 0.5092, 0.1345], ["W", 0.9804, 0.3436, 0.0661], ["Se", 0.6485, 0.0099, 0.9962], ["Se", 0.648, 0.0098, 0.1351], ["O", 0.7593, 0.7032, 0.6227], ["Zr", 0.6413, 0.9765, 0.791], ["Zr", 0.472, 0.6583, 0.3696], ["O", 0.3607, 0.0652, 0.6735], ["O", 0.1277, 0.9422, 0.8469], ["O", 0.9359, 0.9453, 0.5409], ["O", 0.0277, 0.2516, 0.7778], ["O", 0.2724, 0.4845, 0.6725], ["O", 0.6478, 0.1927, 0.6905], ["O", 0.6181, 0.2907, 0.796], ["Zr", 0.3597, 0.4253, 0.5054], ["O", 0.5354, 0.5474, 0.8767], ["Zr", 0.2725, 0.0653, 0.427], ["O", 0.7405, 0.3888, 0.3796], ["O", 0.5246, 0.6034, 0.5496], ["Zr", 0.3676, 0.3925, 0.72], ["Zr", 0.5898, 0.5278, 0.6119], ["O", 0.4616, 0.1499, 0.3785], ["O", 0.769, 0.1616, 0.8288], ["Zr", 0.6468, 0.6987, 0.8145], ["Zr", 0.1819, 0.1543, 0.829], ["Zr", 0.0773, 0.4649, 0.5049], ["O", 0.6648, 0.0681, 0.3629], ["O", 0.0832, 0.0442, 0.4348], ["Zr", 0.5404, 0.3429, 0.3978], ["O", 0.3216, 0.8876, 0.5854], ["O", 0.7662, 0.8353, 0.4478], ["Zr", 0.7503, 0.9404, 0.3808], ["O", 0.6478, 0.8587, 0.8485], ["Zr", 0.1483, 0.5336, 0.3747], ["Zr", 0.2075, 0.882, 0.6513], ["Zr", 0.5049, 0.3653, 0.8343], ["O", 0.4962, 0.4603, 0.3507], ["O", 0.1767, 0.3767, 0.4527], ["O", 0.3785, 0.2666, 0.4566], ["O", 0.288, 0.4924, 0.3394], ["Zr", 0.0634, 0.7783, 0.3368], ["Zr", 0.7128, 0.8142, 0.6812], ["O", 0.4662, 0.5899, 0.4486], ["Zr", 0.9861, 0.121, 0.7145], ["O", 0.2371, 0.2203, 0.3622], ["O", 0.213, 0.6407, 0.4499], ["Zr", 0.9666, 0.8071, 0.791], ["Zr", 0.8102, 0.2539, 0.3954], ["O", 0.021, 0.7881, 0.6133], ["Zr", 0.1427, 0.3378, 0.6129], ["O", 0.3679, 0.2273, 0.7665], ["Zr", 0.3918, 0.6889, 0.691], ["Zr", 0.8197, 0.3127, 0.6542], ["O", 0.9291, 0.0495, 0.3479], ["O", 0.9338, 0.7174, 0.4023], ["O", 0.787, 0.7618, 0.7464], ["O", 0.8844, 0.3976, 0.7376], ["O", 0.8703, 0.6728, 0.5096], ["O", 0.4759, 0.9888, 0.7764], ["O", 0.8208, 0.7332, 0.8489], ["O", 0.6517, 0.4334, 0.4689], ["Al", 0.9384, 0.2141, 0.8418], ["Al", 0.3305, 0.3655, 0.3211], ["O", 0.8772, 0.1409, 0.4452], ["O", 0.2967, 0.5949, 0.8796], ["Zr", 0.0554, 0.6007, 0.7248], ["Zr", 0.4533, 0.9447, 0.3828], ["O", 0.0495, 0.1742, 0.8757], ["Zr", 0.3571, 0.1917, 0.6054], ["O", 0.3485, 0.2231, 0.8763], ["Zr", 0.1814, 0.4658, 0.825], ["O", 0.0996, 0.6376, 0.5459], ["O", 0.0007, 0.3211, 0.358], ["Zr", 0.8488, 0.5368, 0.4457], ["Zr", 0.9544, 0.8649, 0.4745], ["Zr", 0.49, 0.1467, 0.7387], ["O", 0.1823, 0.2332, 0.6794], ["O", 0.542, 0.7674, 0.7504], ["O", 0.8689, 0.4469, 0.5226], ["O", 0.7738, 0.0021, 0.7299], ["O", 0.7186, 0.4606, 0.8689], ["O", 0.5492, 0.8456, 0.4229], ["O", 0.9531, 0.6067, 0.7977], ["O", 0.1708, 0.0289, 0.6097], ["O", 0.5246, 0.6081, 0.6727], ["O", 0.6442, 0.7811, 0.3328], ["O", 0.3185, 0.3221, 0.2526], ["Zr", 0.6489, 0.3069, 0.5355], ["Zr", 0.0701, 0.2029, 0.3986], ["O", 0.4672, 0.3465, 0.6625], ["O", 0.0048, 0.8261, 0.2701], ["O", 0.9596, 0.2524, 0.6585], ["O", 0.2105, 0.5856, 0.7617], ["O", 0.4849, 0.1355, 0.5665], ["O", 0.3935, 0.9679, 0.4558], ["Al", 0.9931, 0.9273, 0.6037], ["O", 0.2422, 0.7279, 0.6755], ["O", 0.0775, 0.791, 0.7234], ["O", 0.9854, 0.3888, 0.8558], ["O", 0.7154, 0.2174, 0.4743], ["O", 0.6927, 0.9767, 0.5333], ["O", 0.042, 0.0144, 0.7682], ["Zr", 0.5382, 0.9763, 0.5817], ["O", 0.0413, 0.0735, 0.2504], ["O", 0.2401, 0.489, 0.5532], ["O", 0.9736, 0.5198, 0.647], ["Zr", 0.5889, 0.7741, 0.4977], ["O", 0.2818, 0.3715, 0.8035], ["O", 0.4452, 0.8096, 0.528], ["O", 0.3586, 0.7496, 0.3526], ["O", 0.4944, 0.3648, 0.5546], ["Al", 0.8135, 0.1546, 0.5174], ["O", 0.9082, 0.9602, 0.6562], ["O", 0.9708, 0.4554, 0.4301], ["O", 0.5357, 0.5047, 0.7731], ["O", 0.5438, 0.8547, 0.6443], ["O", 0.2447, 0.2704, 0.5669], ["O", 0.072, 0.614, 0.3257], ["O", 0.242, 0.924, 0.3638], ["O", 0.9831, 0.2826, 0.5464], ["O", 0.7286, 0.1894, 0.5817], ["O", 0.1555, 0.8956, 0.4833], ["Zr", 0.9152, 0.6021, 0.5813], ["Zr", 0.8238, 0.3959, 0.8155], ["Zr", 0.2596, 0.799, 0.5069], ["O", 0.7248, 0.4357, 0.6071], ["H", 0.2374, 0.2366, 0.2457], ["H", 0.9982, 0.0687, 0.287], ["H", 0.9943, 0.0981, 0.2237], ["H", 0.0112, 0.9091, 0.2552], ["H", 0.373, 0.6336, 0.9044], ["H", 0.1582, 0.9196, 0.8804], ["H", 0.7633, 0.5583, 0.8751], ["H", 0.5697, 0.5638, 0.9143]]}, "structure_after_r2scan": {"lattice_angstrom": [[11.424, 0.0, 0.0], [-5.712, 9.894, 0.0], [0.0, 0.0, 24.043]], "sites_fractional": [["W", 0.1459, 0.7063, 0.0646], ["Se", 0.813, 0.3725, 0.9956], ["Se", 0.8126, 0.3729, 0.1351], ["W", 0.3137, 0.0396, 0.0638], ["Se", 0.9792, 0.7057, 0.9949], ["Se", 0.98, 0.7068, 0.1344], ["W", 0.1464, 0.2065, 0.0636], ["Se", 0.8127, 0.873, 0.9948], ["Se", 0.8136, 0.8729, 0.1347], ["W", 0.312, 0.539, 0.0641], ["Se", 0.9772, 0.2065, 0.9957], ["Se", 0.9798, 0.2058, 0.1336], ["W", 0.4792, 0.8732, 0.0645], ["Se", 0.1442, 0.5387, 0.9953], ["Se", 0.1468, 0.5402, 0.1343], ["W", 0.4777, 0.3718, 0.0645], ["Se", 0.1458, 0.0389, 0.9945], ["Se", 0.1477, 0.0399, 0.1329], ["W", 0.647, 0.7076, 0.0653], ["Se", 0.3121, 0.3728, 0.9941], ["Se", 0.3115, 0.3729, 0.1332], ["W", 0.8118, 0.0382, 0.0649], ["Se", 0.4804, 0.7069, 0.9956], ["Se", 0.4784, 0.7058, 0.134], ["W", 0.6464, 0.2065, 0.0652], ["Se", 0.3125, 0.8721, 0.9945], ["Se", 0.3127, 0.8734, 0.1338], ["W", 0.8142, 0.5394, 0.0653], ["Se", 0.4815, 0.2069, 0.9949], ["Se", 0.4784, 0.206, 0.1342], ["W", 0.979, 0.8725, 0.0644], ["Se", 0.6476, 0.5402, 0.9972], ["Se", 0.6452, 0.5387, 0.1343], ["W", 0.9788, 0.3733, 0.0653], ["Se", 0.6462, 0.04, 0.9952], ["Se", 0.6455, 0.0389, 0.1344], ["O", 0.7675, 0.6861, 0.6226], ["Zr", 0.6378, 0.9664, 0.7902], ["Zr", 0.4734, 0.6481, 0.3694], ["O", 0.363, 0.0588, 0.6731], ["O", 0.1302, 0.9315, 0.8474], ["O", 0.9378, 0.9376, 0.541], ["O", 0.015, 0.2426, 0.7772], ["O", 0.2767, 0.4787, 0.6725], ["O", 0.6484, 0.1827, 0.691], ["O", 0.6171, 0.2815, 0.7968], ["Zr", 0.3586, 0.4183, 0.5057], ["O", 0.5339, 0.5409, 0.876], ["Zr", 0.2751, 0.056, 0.4284], ["O", 0.7412, 0.3793, 0.3807], ["O", 0.5271, 0.5971, 0.5497], ["Zr", 0.3632, 0.3805, 0.7212], ["Zr", 0.5908, 0.5186, 0.6118], ["O", 0.4626, 0.141, 0.3802], ["O", 0.7622, 0.1488, 0.8285], ["Zr", 0.6464, 0.6903, 0.8143], ["Zr", 0.1829, 0.1423, 0.831], ["Zr", 0.0765, 0.4588, 0.5062], ["O", 0.6665, 0.0602, 0.3634], ["O", 0.0851, 0.0346, 0.4339], ["Zr", 0.5407, 0.3348, 0.398], ["O", 0.3242, 0.8794, 0.5867], ["O", 0.7677, 0.8276, 0.448], ["Zr", 0.7505, 0.9316, 0.3806], ["O", 0.648, 0.8503, 0.8473], ["Zr", 0.1507, 0.5272, 0.3753], ["Zr", 0.2095, 0.8744, 0.6525], ["Zr", 0.5058, 0.3585, 0.8353], ["O", 0.4969, 0.4536, 0.3515], ["O", 0.1792, 0.3689, 0.454], ["O", 0.3797, 0.2576, 0.4574], ["O", 0.2883, 0.484, 0.3389], ["Zr", 0.0648, 0.772, 0.3365], ["Zr", 0.7161, 0.8047, 0.6812], ["O", 0.4668, 0.5819, 0.4489], ["Zr", 0.9835, 0.1125, 0.7154], ["O", 0.2384, 0.2152, 0.3624], ["O", 0.2136, 0.6327, 0.4512], ["Zr", 0.9673, 0.7988, 0.7919], ["Zr", 0.8118, 0.2456, 0.3958], ["O", 0.0282, 0.784, 0.6119], ["Zr", 0.1428, 0.331, 0.6138], ["O", 0.3677, 0.2177, 0.7677], ["Zr", 0.3959, 0.6836, 0.6898], ["Zr", 0.8196, 0.3056, 0.6544], ["O", 0.9289, 0.0435, 0.3487], ["O", 0.9367, 0.7107, 0.4027], ["O", 0.7872, 0.7509, 0.746], ["O", 0.8804, 0.3917, 0.7373], ["O", 0.8707, 0.6645, 0.5093], ["O", 0.4719, 0.9774, 0.7743], ["O", 0.8202, 0.7262, 0.8488], ["O", 0.6526, 0.4261, 0.4689], ["Al", 0.9309, 0.2015, 0.8425], ["Al", 0.3321, 0.3581, 0.3205], ["O", 0.879, 0.134, 0.4461], ["O", 0.2979, 0.5717, 0.8797], ["Zr", 0.0542, 0.5923, 0.7253], ["Zr", 0.4532, 0.9356, 0.3831], ["O", 0.0512, 0.1706, 0.8741], ["Zr", 0.359, 0.185, 0.6056], ["O", 0.3507, 0.2186, 0.8774], ["Zr", 0.1717, 0.4481, 0.826], ["O", 0.0991, 0.6302, 0.5466], ["O", 0.0032, 0.314, 0.3591], ["Zr", 0.8506, 0.5294, 0.4457], ["Zr", 0.9556, 0.8567, 0.4744], ["Zr", 0.4903, 0.1388, 0.7388], ["O", 0.1798, 0.2256, 0.6804], ["O", 0.5426, 0.7586, 0.75], ["O", 0.8689, 0.4403, 0.5234], ["O", 0.7726, 0.9904, 0.7297], ["O", 0.7166, 0.4543, 0.8689], ["O", 0.5507, 0.8368, 0.4228], ["O", 0.9516, 0.5989, 0.7981], ["O", 0.1733, 0.024, 0.6108], ["O", 0.5319, 0.6072, 0.6707], ["O", 0.6461, 0.7712, 0.3332], ["O", 0.3287, 0.3142, 0.2526], ["Zr", 0.6494, 0.2989, 0.5351], ["Zr", 0.0724, 0.1955, 0.3995], ["O", 0.4665, 0.3392, 0.6631], ["O", 0.0105, 0.8276, 0.2707], ["O", 0.9586, 0.2437, 0.6586], ["O", 0.2008, 0.5698, 0.7638], ["O", 0.4856, 0.1279, 0.5665], ["O", 0.3939, 0.9577, 0.4562], ["Al", 0.9969, 0.9211, 0.6036], ["O", 0.2436, 0.7205, 0.6779], ["O", 0.0762, 0.7831, 0.7231], ["O", 0.9771, 0.3759, 0.8573], ["O", 0.7169, 0.2098, 0.4747], ["O", 0.6946, 0.9687, 0.5334], ["O", 0.0412, 0.0074, 0.7697], ["Zr", 0.5409, 0.9697, 0.582], ["O", 0.0445, 0.0757, 0.251], ["O", 0.2402, 0.4827, 0.554], ["O", 0.974, 0.5127, 0.6466], ["Zr", 0.5901, 0.7666, 0.4975], ["O", 0.2717, 0.3549, 0.8011], ["O", 0.4473, 0.8032, 0.5279], ["O", 0.3578, 0.7384, 0.3538], ["O", 0.4952, 0.3568, 0.5545], ["Al", 0.8145, 0.1464, 0.5176], ["O", 0.9097, 0.9504, 0.6562], ["O", 0.9724, 0.4474, 0.4309], ["O", 0.5316, 0.495, 0.773], ["O", 0.5469, 0.8491, 0.6443], ["O", 0.2463, 0.2653, 0.5679], ["O", 0.0721, 0.6064, 0.3269], ["O", 0.2429, 0.9137, 0.3651], ["O", 0.9833, 0.2753, 0.5467], ["O", 0.7286, 0.1809, 0.5815], ["O", 0.1571, 0.8884, 0.485], ["Zr", 0.9121, 0.5963, 0.5826], ["Zr", 0.8216, 0.3883, 0.8159], ["Zr", 0.2602, 0.7902, 0.5086], ["O", 0.7232, 0.4236, 0.6076], ["H", 0.2473, 0.2302, 0.2441], ["H", 0.9986, 0.0678, 0.2871], ["H", 0.9983, 0.1015, 0.2244], ["H", 0.0193, 0.9119, 0.2558], ["H", 0.3864, 0.6027, 0.8951], ["H", 0.1626, 0.9063, 0.8797], ["H", 0.7631, 0.5514, 0.8767], ["H", 0.5727, 0.5563, 0.9132]]}, "definitions": "The barrier for holes is the channel's valence edge less the insulator's, and that for electrons is the insulator's conduction edge less the channel's. By our own rule, the glass's valence edge passes over one filled level for every 20 anions, which in oxides usually puts it 0.2 to 0.7 eV under the highest, and with nitrogen can put it further. Its conduction edge passes over up to as many empty levels that are spread over fewer than ten atoms.", "run_times": ["r²SCAN and HSE06 on the channel in our DFT code, 2 runs (3 to 12 atoms): 24 to 45 s each on 16 vCPUs (AMD EPYC, Intel Xeon).", "melt, quench and vibrations of the glass with PET-MAD, 6 runs (103 atoms): 2,084 to 2,220 s each on 4 vCPUs (AMD EPYC).", "r²SCAN relaxation of the glass in our DFT code, 6 runs (103 atoms): 127 to 911 s each on 16 vCPUs (AMD EPYC, Intel Xeon).", "levels of the glass in our DFT code, once with HSE06 and twice with dielectric-dependent PBE0, 6 runs (103 atoms): 203 to 425 s each on 16 vCPUs (AMD EPYC, Intel Xeon).", "melt and quench of the film with PET-MAD, 16 runs (130 atoms): 946 to 2,653 s each on 4 vCPUs (AMD EPYC, Intel Xeon).", "relaxation of the sheet on the film with PET-MAD and D3, 16 runs (166 atoms): 270 to 628 s each on 4 vCPUs (AMD EPYC, Intel Xeon).", "r²SCAN+rVV10 relaxation of the stack in our DFT code, 16 runs (166 atoms): 73 to 210 s each on 16 vCPUs (AMD EPYC, Intel Xeon)."]}